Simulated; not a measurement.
{"formula": "BeAl6O10", "space_group": "P2_1/c", "property": "relaxed structure and ground state", "method": {"name": "rVV10", "program": "VASP 6.6.1", "in_general": "The crystal is relaxed with density functional theory in VASP, a plane-wave PAW code, using rVV10, a nonlocal van der Waals functional, with spin. DFT starts from a learned potential's guess (PET-MAD or PET-OMat) where that lies near the starting structure, and from the starting structure too where the guess goes far. A few collinear magnetic orders are tried wherever a moment survives, and the relaxation keeps the starting symmetry unless such an order lowers it. All this is at 0 K, for perfectly ordered crystals, without zero-point energy, spin–orbit coupling or a Hubbard U. VASP gives the energies, forces and stresses, and our own optimiser moves the atoms and the cell, with the stress corrected for the finite cutoff."}, "structure": {"cell": {"a": 9.034, "b": 14.003, "c": 9.674, "beta": 90.02}, "sites": [["Be", "4e", 0.1553, 0.1444, 0.1255], ["Be", "4e", 0.3447, 0.6456, 0.3722], ["Al", "4e", 0.0585, 0.1495, 0.4587], ["Al", "4e", 0.1223, 0.64, 0.5452], ["Al", "4e", 0.1291, 0.5411, 0.2795], ["Al", "4e", 0.1298, 0.7486, 0.2946], ["Al", "4e", 0.1408, 0.5416, 0.8079], ["Al", "4e", 0.1467, 0.156, 0.7905], ["Al", "4e", 0.3524, 0.6556, 0.0392], ["Al", "4e", 0.3647, 0.0392, 0.0295], ["Al", "4e", 0.3658, 0.0425, 0.5594], ["Al", "4e", 0.3704, 0.2484, 0.0458], ["Al", "4e", 0.3772, 0.1401, 0.295], ["Al", "4e", 0.4434, 0.6489, 0.7052], ["O", "4e", 0.0007, 0.0591, 0.8514], ["O", "4e", 0.0044, 0.7431, 0.6314], ["O", "4e", 0.0078, 0.0499, 0.3627], ["O", "4e", 0.009, 0.6556, 0.8696], ["O", "4e", 0.0193, 0.6464, 0.3768], ["O", "4e", 0.2417, 0.6486, 0.7109], ["O", "4e", 0.2452, 0.0557, 0.7101], ["O", "4e", 0.245, 0.1498, 0.971], ["O", "4e", 0.244, 0.2377, 0.2056], ["O", "4e", 0.2487, 0.5561, 0.4468], ["O", "4e", 0.2486, 0.0538, 0.1995], ["O", "4e", 0.2533, 0.6512, 0.2186], ["O", "4e", 0.2554, 0.7383, 0.4543], ["O", "4e", 0.2587, 0.552, 0.9614], ["O", "4e", 0.2601, 0.1499, 0.461], ["O", "4e", 0.4806, 0.1487, 0.1287], ["O", "4e", 0.4916, 0.1532, 0.621], ["O", "4e", 0.4935, 0.5497, 0.6081], ["O", "4e", 0.4957, 0.2433, 0.3834], ["O", "4e", 0.4972, 0.5594, 0.1046]], "relaxed_in": "rVV10", "starting_structure": "a measured one from the Crystallography Open Database", "before_relaxation": {"space_group": "P2_1/c", "cell": {"a": 8.924, "b": 13.812, "c": 9.548, "beta": 90.03}, "sites": [["Be", "4e", 0.1557, 0.1441, 0.1254], ["Be", "4e", 0.3444, 0.645, 0.3722], ["Al", "4e", 0.0586, 0.1494, 0.4588], ["Al", "4e", 0.1229, 0.6407, 0.5451], ["Al", "4e", 0.1289, 0.5412, 0.2797], ["Al", "4e", 0.1301, 0.7484, 0.2944], ["Al", "4e", 0.1405, 0.542, 0.8074], ["Al", "4e", 0.1456, 0.1559, 0.7904], ["Al", "4e", 0.3535, 0.6554, 0.0389], ["Al", "4e", 0.3653, 0.0397, 0.0301], ["Al", "4e", 0.3657, 0.0426, 0.5586], ["Al", "4e", 0.3702, 0.2484, 0.0456], ["Al", "4e", 0.3768, 0.1405, 0.2951], ["Al", "4e", 0.4433, 0.6489, 0.7055], ["O", "4e", 0.0005, 0.059, 0.852], ["O", "4e", 0.0046, 0.7432, 0.6312], ["O", "4e", 0.008, 0.0497, 0.3624], ["O", "4e", 0.0087, 0.6556, 0.8692], ["O", "4e", 0.02, 0.6464, 0.3767], ["O", "4e", 0.2416, 0.6487, 0.7108], ["O", "4e", 0.245, 0.0557, 0.7097], ["O", "4e", 0.2454, 0.1501, 0.9704], ["O", "4e", 0.2447, 0.2379, 0.206], ["O", "4e", 0.2482, 0.5555, 0.4472], ["O", "4e", 0.2492, 0.0535, 0.1999], ["O", "4e", 0.2531, 0.651, 0.2179], ["O", "4e", 0.2548, 0.7387, 0.4546], ["O", "4e", 0.259, 0.552, 0.961], ["O", "4e", 0.2604, 0.1498, 0.461], ["O", "4e", 0.4797, 0.1485, 0.1285], ["O", "4e", 0.4919, 0.1533, 0.6204], ["O", "4e", 0.4936, 0.5497, 0.608], ["O", "4e", 0.4957, 0.2431, 0.3832], ["O", "4e", 0.4972, 0.5592, 0.1052]]}}, "values": {"volume_Å3_per_atom": 9.0, "density_g_per_cm3": 3.59, "formation_energy_eV_per_atom": -3.175, "band_gap_eV": 5.07, "least_direct_gap_eV": 5.07, "magnetic_order": "none"}, "measured": ["The calculation began from the structure of COD 1531069 (Alimpiev et al., Journal of Crystal Growth, 2002)."], "notes_on_the_results": {"notes": ["Relaxed BeAl₆O₁₀: space group P2_1/c, 136 atoms in the primitive cell, 9.00 Å³ per atom, 3.59 g/cm³", "Neighbours: Be1 and Be2 have 4 O at 1.58 to 1.72 Å [BeO₄ tetrahedron, angles 97 to 122°]. Al1 and Al12 have 4 O at 1.74 to 1.83 Å [AlO₄ tetrahedron, angles 106 to 117°]. Al2, Al3, Al4, Al8, Al10 and Al11 have 6 O at 1.84 to 2.09 Å [AlO₆ octahedron, uneven bonds, angles 79 to 104°]. Al5, Al6, Al7 and Al9 have 6 O at 1.83 to 2.09 Å [AlO₆ octahedron, uneven bonds, angles 76 to 105°]. O1, O2, O4, O17, O19 and O20 have 4 Al at 1.77 to 2.09 Å. O3 and O18 have 3 Al at 1.74 to 1.87 Å. O5, O8, O9, O10, O11, O12, O13 and O16 have 1 Be at 1.58 to 1.72 Å and 3 Al at 1.86 to 2.09 Å. O6 and O15 have 4 Al at 1.82 to 2.02 Å. O7 and O14 have 3 Al at 1.83 to 1.89 Å. The shortest Be–Al distance is 2.53 Å and Al–Al 2.74 Å.", "Formation energy: −3.175 eV per atom, from hcp Be (space group P6_3/mmc), fcc Al (space group Fm-3m) and O₂ molecules.", "Magnetism: no moments survive from a start with parallel spins.", "Band gap (rVV10): 5.07 eV, direct, at Γ."]}, "run_times": {"this_calculation": ["The learned potential PET-MAD, first guess at the structure, which DFT may not use (136 atoms): 37 s on 4 vCPUs (AMD EPYC).", "VASP, rVV10 single point, 2 runs (136 atoms): 16 min (4 k-points, spin-polarised, light settings) and 33 min (24 k-points) on 32 vCPUs.", "The learned potential PET-OMat, finite-difference Hessian to precondition DFT's relaxation (136 atoms): 90 s on 4 vCPUs (AMD EPYC).", "VASP, rVV10 relaxation (136 atoms, 4 k-points, 3 steps): 29 min on 32 vCPUs (Intel Xeon).", "VASP, rVV10 single point with band energies (136 atoms, 8 k-points, bands at 49 k-points): 93 min on 32 vCPUs (Intel Xeon).", "Together these used 92 vCPU-hours."]}}